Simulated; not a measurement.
{"fragment": "F2", "formula": "F2", "face": "CoSi₂(110)", "about": "Part of a network of reactions for the thermal atomic layer deposition of CoSi2 on itself. The slab was cut from the crystal at rev-vdW-DF2's lattice (a = 5.349 Å), and is 7.6 Å thick, with its lowest 60% of atoms held and Co and Si outermost. In rev-vdW-DF2 its surface energy is 16% above that of the lowest face that was tried, (111), at chemical potentials midway between those of the film's equilibria with its two neighbouring solids. In rev-vdW-DF2's tests of this slab with Cl, CO and an adatom, a finer k-mesh than the energies' moved an energy of adsorption by up to 0.03 eV (1.8%), a wider cell (where the site was the same) by 0.02 eV (1.3%), and more held layers by 0.03 eV (1.8%), where the percentages are of those energies' mean size.", "method": "Plane-wave PAW DFT. rev-vdW-DF2 made the structures and vibrations, from starts that learned potentials proposed, and r²SCAN+rVV10, optB88-vdW and RPBE are single points on those structures. optB88-vdW is close kin to rev-vdW-DF2, so their agreement shows little, and RPBE has no dispersion, so it binds large fragments too weakly. A star marks what is adsorbed. Each fragment is alone in its cell on a clean face, where a film that grows is crowded and rough. Energies are electronic, with no zero-point energy unless they say so. The slab is Co30Si60, with its lowest 54 atoms held, in a cell of 1.21 nm² by 25 Å, with a dipole correction. Its k-mesh is 2×2 shifted for structures and 3×3 shifted for energies, which are extrapolated from a Gaussian smearing of 0.2 eV. Each energy had a search for lower electronic states. rev-vdW-DF2's also tested for a magnet, and the other methods have spin only where it found one. Free molecules and solids were relaxed in rev-vdW-DF2 too, in cells and meshes of their own, and each method has one cutoff for them and the slab. Atoms count as bonded within 1.22 times the sum of their covalent radii plus 0.1 Å, and hollows of different stacking aren't told apart. Wavenumbers are with the slab held still, so by the reduced mass the stretch of a bond to one of its atoms is too low, by up to about half where that atom is much the lighter.", "search": "The learned potential PET-MAD relaxed 40 starts, which were made by docking it at random sites. Another learned potential relaxed 48 more starts. DFT relaxed 2 of the proposed structures.", "known_errors": ["Against 9 binding energies of H, O and small molecules on Ru, Rh and Ir, derived from measurements, the mean absolute error was 0.33 eV (29% of the mean size) in rev-vdW-DF2, 0.49 (43%) in r²SCAN+rVV10, 0.33 (29%) in optB88-vdW and 0.29 (25%) in RPBE. In rev-vdW-DF2, all of them were too strong. RPBE's error is mostly that of NH₃ and two alkanes, which it binds too weakly or not at all. In rev-vdW-DF2, 7 differences between them of over 0.2 eV (0.61 on average) were 25% off, and 100% had the right sign. So rev-vdW-DF2 missed our pass mark (0.2 eV and 25%, with differences under 50% off and 85% right in sign). Trends between faces are barely tested. No measured case had a halogen, a precursor or a large ligand, or was on Mo or a compound.", "A random 75 early fragments were searched again, about three times as hard and from another seed. In rev-vdW-DF2 that found a state over 0.1 eV lower (3% of a mean formation energy) in 6 of them, by at most 0.8 eV. The larger ones among them had had about 50 to 65 starts on PET-MAD, where later ones have 112."], "first_starts_that_became_something_else_on_PET-MAD": {"2 F*": 40}, "outcome": "No minimum was found in which it stays whole. In rev-vdW-DF2 the lowest of its starts relaxed to 2 F*.", "run_times": ["a search for a fragment's poses with the learned potential PET-MAD (92 atoms): 252 s on 16 vCPUs (AMD EPYC).", "relaxations with a learned potential, and not DFT (92 atoms): 13 s on one shared H100.", "rev-vdW-DF2 relaxation of a slab, 3 runs (90 to 92 atoms): 25 to 315 s each on 16 vCPUs (AMD EPYC, Intel Xeon).", "rev-vdW-DF2 single point on a slab, with a search for lower electronic states, 2 runs (90 atoms): 59 to 470 s each on 16 vCPUs (AMD EPYC, Intel Xeon).", "r²SCAN+rVV10 single point on a slab, with a search for lower electronic states (90 atoms): 132 s on 16 vCPUs (AMD EPYC).", "optB88-vdW single point on a slab, with a search for lower electronic states (90 atoms): 154 s on 16 vCPUs (Intel Xeon).", "RPBE single point on a slab, with a search for lower electronic states (90 atoms): 38 s on 16 vCPUs (AMD EPYC)."]}